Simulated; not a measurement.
{"formula": "Cs2LiCuF6", "space_group": "P-3m1", "property": "band gap", "method": {"name": "HSE06, without phonons or spin–orbit coupling", "program": "dft", "known_error": "In our tests on 44 magnetic insulators of 3d metals, HSE06 missed the measured gap, mostly an edge of absorption, by 0.7 eV on average, and was usually too wide."}, "notes": ["The least direct gap is taken within one spin.", "Excitations within a partly filled d shell can absorb light far below this gap.", "The remaining notes are on the crystal's structure and ground state.", "r²SCAN can choose the wrong magnetic order, or give one to a crystal that really has none."], "caution": "The crystal's structure or ground state is in some doubt; see the notes after the results.", "values": {"band_gap_eV": 4.22, "gap_type": "between opposite spins", "valence_top_at": "Γ", "conduction_bottom_at": "M", "least_direct_gap_eV": 4.44, "least_direct_gap_at": "M"}, "structure": {"cell": {"a": 6.209, "c": 5.007}, "sites": [["Cs", "2d", "1/3", "2/3", 0.2352], ["Li", "1a", 0, 0, 0], ["Cu", "1b", 0, 0, 0.5], ["F", "6i", 0.1393, 0.8607, 0.7321]], "relaxed_in": "r²SCAN", "starting_structure": "a calculated one, made by putting other elements into a structure from the Materials Project or the Crystallography Open Database and relaxing it with the learned potential PET-OMat"}, "ground_state": {"method": "r²SCAN", "program": "dft", "energy_above_hull_meV_per_atom": 0, "band_gap_eV": 2.21, "magnetic_order": "ferromagnetic", "kind_of_order_is_decided_in_this_method": false}, "notes_on_the_results": {"notes": ["The valence top is in the majority spin, and the conduction bottom in the other.", "The remaining notes are on the crystal's structure and ground state.", "The magnetic order is undecided, since the lowest states are too close to rank with confidence."]}, "run_times": {"this_property": ["HSE06 single point (10 atoms, 48 k-points, spin-polarised): 15 s on 16 vCPUs (AMD EPYC)."]}}